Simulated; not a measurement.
{"formula": "Zr3Au4", "space_group": "I4/mmm", "property": "Mössbauer parameters", "of": {"nucleus": "197Au"}, "method": {"name": "r²SCAN", "program": "dft", "known_error": "Those of linear gold(I) were 11 to 38% too small, and those of square-planar gold(III) up to 1.9 mm/s off, most of all where the measured one is near zero."}, "notes": ["Spin–orbit coupling is left out, which can move the gradients at and beside Au. In our tests it moved some heavy elements' by next to nothing, and Bi's in Bi₂Se₃ by over half.", "The line was fitted to shifts from −1.47 to +2.45 mm/s, so one outside that range may be further off."], "values": {"sites": {"Au1": {"isomer_shift_mm_per_s": null, "quadrupole_splitting_mm_per_s": -1.93, "Vzz_1e21_V_per_m2": -18.2, "asymmetry": 0, "Vzz_axis": "along c (towards a neighbouring Zr)"}, "Au2": {"isomer_shift_mm_per_s": null, "quadrupole_splitting_mm_per_s": -0.52, "Vzz_1e21_V_per_m2": -4.93, "asymmetry": 0, "Vzz_axis": "along c (along its bonds to Au and Zr)"}}}, "structure": {"cell": {"a": 3.556, "c": 21.497}, "sites": [["Zr", "2a", 0, 0, 0], ["Zr", "4e", 0, 0, 0.2943], ["Au", "4e", 0, 0, 0.1392], ["Au", "4e", 0, 0, 0.4322]], "relaxed_in": "r²SCAN", "starting_structure": "a calculated one from the Alexandria database"}, "ground_state": {"method": "r²SCAN", "program": "dft", "energy_above_hull_meV_per_atom": 19, "magnetic_order": "none"}, "notes_on_the_results": {"notes": ["The parameters are for atoms at rest. Velocities are for the γ ray of 77.3 keV. The splitting has the sign of eQVzz, for the ground level's tabulated quadrupole moment Q of +547 mb (Stone, IAEA, INDC(NDS)-0833, 2021). A site's number counts its element's sites in the structure's order.", "At Au1 the isomer shift comes out as +4.92 mm/s.", "At Au2 the isomer shift comes out as +4.40 mm/s.", "By Löwdin's projections in the DFT code, Au1's d orbitals hold 9.57 electrons, and dxy + dx²−y² − (dxz + dyz)/2 − dz² is +0.04, with z along the axis of Vzz; Au2's d orbitals hold 9.58 electrons, and dxy + dx²−y² − (dxz + dyz)/2 − dz² is +0.02, with z along the axis of Vzz. These counts move charge from anions to cations, so they compare only between sites with like neighbours, and to about 0.03 electron. A positive imbalance makes Vzz more positive, but uneven p orbitals, which aren't counted, often outweigh it.", "The isomer shift is against a source in Pt, from the density at the nucleus by a straight line that is fitted to the measured shifts of 12 sites. It misses those by nearly a fifth of their range, so the shift isn't given as a value."]}, "run_times": {"this_property": ["r²SCAN single point with electric field gradients (7 atoms, 3,125 k-points): 59 s on 4 vCPUs (Intel Xeon).", "r²SCAN single point with electric field gradients on a coarser k-mesh as a check (7 atoms, 1,600 k-points): 54 s on 4 vCPUs (Intel Xeon).", "r²SCAN single point (7 atoms, 675 k-points): 16 s on 4 vCPUs (AMD EPYC).", "Together these used 8.6 vCPU-minutes."]}}